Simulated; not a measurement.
{"formula": "BiCr(SeO3)3", "space_group": "P2_12_12_1", "property": "magnetic ground state among collinear orders", "method": {"name": "r²SCAN+U (U = 1 eV on Cr)", "program": "dft", "known_error": "On oxides and halides with a U in our tests, it told rightly whether a magnet has a net moment or is an antiferromagnet in 158 of 184, missed measured ordered moments by 0.3 μB on average, and gave an order to 10 of 11 that really have none. Its competing phases and elements may have used any of our builds. Put on one zero, their energies agreed within 0.13 meV per atom in nine of ten, but about one magnetic run in fifty ended in another state."}, "notes": ["The moments are spins alone, and a site's is that within a sphere whose radius is about 0.4 of its atom's shortest bond.", "The values with spin–orbit coupling rest on a further run, with no atom moved and the spins started along c. All the others leave it out.", "In our tests on oxides, the gap in r²SCAN with a U missed measured ones by 0.5 eV on average, and was about as often too wide as too narrow.", "With spin–orbit coupling a gap in r²SCAN+U is usually too narrow, so it needn't be nearer the real one than the gap without."], "caution": "Some of these results are doubtful; see the notes after them.", "values": {"magnetic_order": "antiferromagnetic", "kind_of_order_is_decided_in_this_method": false, "net_moment_μB_per_formula_unit": 0.0, "site_moments_μB": {"Cr": [2.42, -2.42]}, "with_spin_orbit": {"sizes_of_spin_moments_μB": {"Cr": 2.42}}, "without_it_on_the_same_k_points": {"sizes_of_spin_moments_μB": {"Cr": 2.42}}, "list_of_orders": [{"order": "the ground state's order (spins opposed in all of the Cr–Cr pairs at 5.80 Å, none at 6.06 Å and all at 7.47 Å)", "energy_meV_per_magnetic_atom": -0.4}, {"order": "spins opposed in all of the Cr–Cr pairs at 5.80 Å, half at 6.06 Å and half at 7.47 Å", "energy_meV_per_magnetic_atom": -0.2}, {"order": "spins opposed in half of the Cr–Cr pairs at 5.80 Å, half at 6.06 Å and all at 7.47 Å", "energy_meV_per_magnetic_atom": -0.1}, {"order": "spins opposed in half of the Cr–Cr pairs at 5.80 Å, half at 6.06 Å and half at 7.47 Å", "energy_meV_per_magnetic_atom": 0.0}, {"order": "parallel spins", "energy_meV_per_magnetic_atom": 0}]}, "structure": {"cell": {"a": 7.537, "b": 8.677, "c": 12.748}, "sites": [["Bi", "4a", 0.2163, 0.2074, 0.4701], ["Cr", "4a", 0.2477, 0.775, 0.6719], ["Se", "4a", 0.0671, 0.4482, 0.6785], ["Se", "4a", 0.0741, 0.9019, 0.2238], ["Se", "4a", 0.0906, 0.4033, 0.956], ["O", "4a", 0.0373, 0.6407, 0.6724], ["O", "4a", 0.0428, 0.396, 0.5477], ["O", "4a", 0.0521, 0.0776, 0.1672], ["O", "4a", 0.0845, 0.6028, 0.9538], ["O", "4a", 0.1219, 0.3769, 0.0858], ["O", "4a", 0.1349, 0.8857, 0.5525], ["O", "4a", 0.1418, 0.3392, 0.2936], ["O", "4a", 0.1455, 0.9019, 0.7858], ["O", "4a", 0.171, 0.7903, 0.1292]], "relaxed_in": "r²SCAN+U (U = 1 eV on Cr)", "starting_structure": "a guess, made by putting other elements into another crystal's structure, and relaxing or resizing it with learned potentials"}, "ground_state": {"method": "r²SCAN+U", "program": "dft", "energy_above_hull_meV_per_atom": 0}, "notes_on_the_results": {"notes": ["By their coarse meshes of k-points, the list's energies can be several meV off.", "The lowest orders that were compared lie within 1 meV per magnetic atom of each other, so in this method the crystal would order only below about 10 K, if at all, unless other pairs of spins couple more strongly.", "The magnetic order is undecided, since the lowest states are too close to rank with confidence. One of them has a net moment of 3.0 μB per formula unit, and the values are for another. Spins are opposed in all of the Cr–Cr pairs at 5.80 Å and in none at 6.06 Å. The spins form alternating (110) layers, 2.6 to 3.1 Å apart.", "This is the lowest state found from 12 collinear starts. The list's distances and energies, per Cr, are from rougher runs with fewer k-points, on the structure relaxed from parallel spins. With the full k-points, and relaxed only where that promised a gain, this state lies 0.4 meV per Cr below parallel spins. Relaxing this order promised next to no gain, so its structure is the one to which the parallel start relaxed. The gap depends on the order: in r²SCAN+U and on the same k-points, another state, with a net moment of 3.0 μB per formula unit, has a gap that is 0.23 eV narrower. In the rougher runs, an opposed order at +0.1 meV per Cr has a gap in r²SCAN+U that is 0.32 eV wider than parallel spins'. The list leaves out further states, from 0.0 up.", "The ground state's band edges weren't searched for again with spin–orbit coupling, so its gap with that may be too wide."]}}